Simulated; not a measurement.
{"film": "amorphous In–Ga oxide (In:Ga = 2:1)", "defect": "one added H", "series": "Added H atoms in amorphous In–Ga oxide (In:Ga = 2:1), from site to site", "method": "Plane-wave PAW DFT in our DFT code, at the one k-point (¼, ¼, ¼) and at the film's own fixed lattice. r²SCAN found the structures, with the middle of a smooth cutoff at 330 eV in the searches and then at 540 eV. HSE06, DD-PBE0 and HISS are single points at those structures, at 510 eV. DD-PBE0 has 1/ε∞ = 0.259 of exact exchange, by the film's calculated ε∞, and HISS is a double range-separated hybrid. An even number of electrons was relaxed without spin, and then tested for a lower magnetic state in r²SCAN, but in the hybrids only at saddles with a narrow gap. \"HSE06, relaxed\" is no single point, but has each structure converged again in HSE06. At each charge DFT relaxed starting structures about the site, and for a full shell that stayed there a learned potential proposed more. The lowest form at the site was taken, which needn't be the lowest in the cell. Where hops were searched, it then settled, step by step, into any lower minimum that it reaches with its electrons kept, either over less than 0.2 eV or, if that minimum is no hop away, by a way no higher than its lowest hop. Values are for the settled form unless they say otherwise. H was searched throughout one sphere, of radius 3.5 Å about an O, so its forms lie at different places. At +1 it's a hydroxyl. At −1 it was searched as H⁻ on metal, and separately as a hydroxyl beside two electrons that metals trap within 4.2 Å of the H, and a level takes the lower of those in each method unless it says otherwise. That second search mostly began by drawing two metals together as the O between them made way. It had no learned potential, hops or settling, so how fast its form arises is unknown, and charge 0 wasn't started from it. A hop moves an O or H by over 1.5 Å to another site, or changes what an H is bonded to. It keeps any trapped electrons at every minimum and saddle on its way, and in r²SCAN has a barrier back of at least 0.15 eV. Its barrier is r²SCAN's highest saddle over the start, with no zero-point energy or correction for images. Where it has several, those within 0.1 eV of that one were tested too, and some lower ones, as where its prefactor is large. Its rate adds the waiting time over any of them that lengthens the wait by a quarter or more in some method. An untested one may still be the slowest. A rate is along that one way, and counts no time in any minimum but the start. A hop's end may fall further. A single hop may be undone, so these aren't the activation energies of diffusion. Climbing-image nudged elastic bands (NEBs) ran towards the likeliest neighbouring minima. A saddle was sought at each hump, and any that converged was relaxed down both sides, until saddles, or NEBs with no hump, joined the two ends, or a few rounds had run. The lowest hops found are given, with each sort of end in turn. Rates are from harmonic transition-state theory with quantum modes and no thermal expansion, times Skodje and Truhlar's tunnelling factor for a parabolic barrier. A prefactor is one saddle's rate divided by exp(−barrier/kT), so it includes the zero-point energy, which the barrier leaves out. Every method's rate has r²SCAN's prefactor, in which any other mode within 15 cm⁻¹ of zero counts as 15. The modes are the whole cell's, at the lower cutoff. Structures and charges are r²SCAN's. In, Ga and Zn count as bonded to O within 2.65, 2.35 and 2.5 Å, and to H within 2.45, 2.2 and 2.25. A bond to O is broken or made if it passes that by 0.15 Å on both sides. Coordinates are in Å from the O, the vacant site, the H or the middle of two H.", "film's_making": "The film is modelled by 8 cubic, periodic and stoichiometric cells of 180 atoms, with no surface and no hydrogen of their own. A learned potential cooled each from a melt, at 10 K/ps from 1,900 to 700 K, at no pressure. r²SCAN relaxed the cells to zero pressure, though a cube keeps a shear stress of about 1 GPa, and aged them: it put a vacancy (neutral, and +2) or a proton at each O, or a hydride beside each metal atom, relaxed, undid that and relaxed again, and kept any form that was over 0.04 eV lower with no O–O or metal–metal bond. A wider search can still find lower ones. A sputtered or ALD film isn't made so, and its structure may differ.", "known_errors": "At 34 sites r²SCAN's search was repeated with twice the effort and another seed. Of their 50 lowest barriers, 37 stayed within 0.05 eV. The rest moved by a median of 24%, and three several-fold, mostly as the defect began in another form. At the full cutoff and with opposite finite differences, 12 hops' r²SCAN prefactors moved by 0.08 of a decade (root mean square; 20%), but the harmonic approximation itself wasn't tested. Converged again in cells eight times as large, in r²SCAN at the lower cutoff, 61 barriers moved by 0.10 eV (root mean square; 12% of their mean), and most where the defect rearranges the film widely. Nine more had saddles whose filled level lay over r²SCAN's conduction edge or within 0.3 eV of it, and at least four of those ionised. Even with their electrons kept at the defect, the nine fell by 25% on average (17% in HSE06 at those structures), and two by over 75%. At the same structures, 31 r²SCAN barriers differed in VASP by 0.05 eV (root mean square; 6%). Against the RPA at the same structures, 36 barriers of defects with H were on average 12% lower in r²SCAN, and 7 to 8% in HSE06 and DD-PBE0, while HISS's scattered by 12%. For 24 of bare vacancies, the root mean square difference was 5% in HSE06 and DD-PBE0, 10% in r²SCAN and 14% in HISS. ", "lab_check": "We found no measurement of single hops in a film, or of H⁻'s, so only H⁺'s long-range diffusion was tested. For H⁺ in crystalline In₂O₃, HSE06's diffusivity at 450 °C was 6 times the measured one, within our bar of 30 times, but its activation energy was 44% (0.21 eV) too high, which misses our bar of 25%. In amorphous InGaZnO₄, HSE06's diffusivity (a geometric mean of eight cells) was off from four measured ones by a factor of 12 (from the logarithms' root mean square), within the bar of 30, being about 12 times too low at 100 °C and 19 times too high at 400. Its activation energy was 54% (0.44 eV) over the slope through those four, which misses the bar of 25%, and the other methods' were 46 to 68% over. The search was widened after the first comparison, in which HSE06 had a factor of 14 and 61%. The four are from one study, by way of a later paper's figure, of films rich in H whose ratio we took to be 1:1:1, and don't lie on one line: deuterium's slope up to 200 °C is 0.89 eV, and H's from 300 °C is 1.29. In crystalline ZnO, where we set no bar as measured slopes disagree, HSE06's diffusivity at 300 °C was about 85 times two measured ones, which traps may lower. Models of films' anneals and transistors' drift that were built on like calculations have missed their tests against measurements.", "cell": {"atoms": "In48 Ga24 O108", "side_Å": 13.2, "film's_density_g/cm³": 6.44}, "site": "cell 5, site 170, an O that was chosen at random, apart from its cell's others", "charges": [{"charge": "+1", "start": {"hydrogen_is": "a hydroxyl", "hydrogen": [{"nearest_O_Å": 0.987, "next_O_Å": 1.86, "between_those_O_Å": 2.8, "nearest_O's_metals": "Ga at 1.90 Å (5 O), In at 2.08 Å (5 O)", "Bader_charge_e": 0.63}]}, "search": "16 relaxations at neighbouring places, 34 NEBs and 42 saddles", "hops": [{"hop": "the proton moves to another O", "saddles_on_the_way": 3, "H_moves_Å": [0.89], "film's_change": {"furthest_move": "Ga by 1.25 Å", "move_over_0.5_Å": "1 Ga", "bonds_broken": "1 Ga–O", "bonds_made": "1 Ga–O"}, "saddle": {"its_unstable_mode_moves_most": "H", "hydrogen": [{"nearest_O_Å": 1.214, "next_O_Å": 1.28, "between_those_O_Å": 2.47, "nearest_O's_metals": "Ga at 2.02 Å (5 O), Ga at 2.08 Å (4 O), In at 2.16 Å (5 O)", "Bader_charge_e": 0.62}], "atoms_within_3.5_Å_of_the_moving_H_xyz": "H 0.00 0.00 0.00; O 0.02 -1.19 -0.22; O -0.30 1.24 0.04; Ga -1.50 -1.91 0.89; In -2.24 0.94 -0.97; Ga -0.36 -1.28 -2.27; O -0.79 0.47 -2.52; In 0.71 2.00 -1.75; O 2.29 0.63 -1.49; O -2.74 -0.93 -0.13; In 1.81 -2.39 -0.20; In -0.42 2.49 1.75; O -1.78 -0.77 2.42; O 0.90 1.21 2.96; O 2.93 -1.19 1.07; Ga 2.28 -0.24 2.53", "imaginary_wavenumber_cm⁻¹": 1014}, "end": {"hydrogen_is": "a hydroxyl", "hydrogen": [{"nearest_O_Å": 0.983, "next_O_Å": 1.98, "between_those_O_Å": 2.88, "nearest_O's_metals": "In at 2.13 Å (5 O), In at 2.22 Å (6 O), In at 2.35 Å (5 O)", "Bader_charge_e": 0.61}]}, "end_over_the_start_eV": {"r²SCAN": 0.31, "HSE06": 0.37, "DD-PBE0": 0.37, "HISS": 0.42, "HSE06, relaxed": 0.35}, "barrier_eV": {"r²SCAN": 0.7, "HSE06": 0.94, "DD-PBE0": 0.96, "HISS": 1.27, "HSE06, relaxed": 0.92}, "barrier's_range_across_methods": {"eV": 0.57, "percent_of_their_mean": 59}, "repeats": [{"method": "Exact exchange with RPA correlation in our DFT code, on r²SCAN's orbitals, with a screening cutoff of 200 eV and at the same k-point and structures. The program warns of so coarse a mesh, but in one InGaZnO₄ cell a 2×2×2 one moved a level and two barriers by under 0.01 eV (about 1% of a barrier).", "barrier_eV": 0.95}], "zero-point_change_eV": -0.19, "other_saddles_that_slow_it": [{"over_r²SCAN's_highest_eV": {"r²SCAN": -0.12, "HSE06": -0.21, "DD-PBE0": -0.22, "HISS": -0.34}, "imaginary_wavenumber_cm⁻¹": 45, "zero-point_change_eV": -0.05, "prefactor_THz": {"100 °C": 33.0, "250 °C": 28.0, "400 °C": 25.0}}, {"over_r²SCAN's_highest_eV": {"r²SCAN": -0.15, "HSE06": -0.29, "DD-PBE0": -0.31, "HISS": -0.51}, "imaginary_wavenumber_cm⁻¹": 67, "zero-point_change_eV": -0.03, "prefactor_THz": {"100 °C": 22.0, "250 °C": 21.0, "400 °C": 20.0}}], "rates": {"100 °C": {"prefactor_THz": 12000.0, "log10_of_the_rate_per_second": {"r²SCAN": 5.5, "HSE06": 3.1, "DD-PBE0": 3.0, "HISS": -1.1, "HSE06, relaxed": 3.4}, "range_in_decades": 6.5, "H's_rate_over_D's": 1.2}, "250 °C": {"prefactor_THz": 3500.0, "log10_of_the_rate_per_second": {"r²SCAN": 7.6, "HSE06": 6.1, "DD-PBE0": 6.0, "HISS": 3.3, "HSE06, relaxed": 6.2}, "range_in_decades": 4.3, "H's_rate_over_D's": 1.1}, "400 °C": {"prefactor_THz": 1900.0, "log10_of_the_rate_per_second": {"r²SCAN": 8.8, "HSE06": 7.7, "DD-PBE0": 7.6, "HISS": 5.7, "HSE06, relaxed": 7.8}, "range_in_decades": 3.1, "H's_rate_over_D's": 1.1}}, "notes": ["Its prefactor is unusually large, as the modes are much softer at the saddle. The harmonic rate may be too high.", "Its rates, and H's over D's (in r²SCAN), count the other saddles given too, while the barrier and the prefactor beside them are those of r²SCAN's highest alone. A height over it is from single points at both saddles, as the search left them, with spin tested only at a narrow gap. Relaxed HSE06 takes HSE06's."]}, {"hop": "the proton moves to another O", "saddles_on_the_way": 3, "H_moves_Å": [1.92], "film's_change": {"furthest_move": "Ga by 1.18 Å", "move_over_0.5_Å": "1 Ga and 4 O", "bonds_broken": "1 In–O and 1 Ga–O", "bonds_made": "2 In–O and 1 Ga–O"}, "saddle": {"its_unstable_mode_moves_most": "H", "hydrogen": [{"nearest_O_Å": 1.245, "next_O_Å": 1.27, "between_those_O_Å": 2.5, "nearest_O's_metals": "Ga at 1.98 Å (4 O), In at 2.11 Å (5 O), Ga at 2.33 Å (5 O)", "Bader_charge_e": 0.6}], "atoms_within_3.5_Å_of_the_moving_H_xyz": "H 0.00 0.00 0.00; O -0.84 -0.88 0.26; O 0.86 0.77 -0.54; Ga -1.48 -0.93 -1.61; In 0.68 -2.28 0.69; In -0.54 2.41 -0.93; O -1.70 1.97 0.71; O -1.97 0.85 -1.79; O 1.81 -0.99 1.90; O 0.11 -1.60 -2.31; In 2.29 1.82 0.66; O 2.33 -1.80 -0.61; In 1.85 -0.36 -2.36; Ga -2.63 -1.55 1.60; Ga 1.10 0.02 3.29", "imaginary_wavenumber_cm⁻¹": 1181}, "end": {"hydrogen_is": "a hydroxyl", "hydrogen": [{"nearest_O_Å": 0.977, "next_O_Å": 2.2, "between_those_O_Å": 3.11, "nearest_O's_metals": "In at 2.18 Å (5 O), In at 2.25 Å (6 O), In at 2.37 Å (6 O)", "Bader_charge_e": 0.59}]}, "end_over_the_start_eV": {"r²SCAN": 0.64, "HSE06": 0.79, "DD-PBE0": 0.8, "HISS": 1.0, "HSE06, relaxed": 0.78}, "barrier_eV": {"r²SCAN": 1.18, "HSE06": 1.41, "DD-PBE0": 1.43, "HISS": 1.74, "HSE06, relaxed": 1.41}, "barrier's_range_across_methods": {"eV": 0.57, "percent_of_their_mean": 40}, "zero-point_change_eV": -0.19, "rates": {"100 °C": {"prefactor_THz": 69000.0, "log10_of_the_rate_per_second": {"r²SCAN": 1.0, "HSE06": -2.2, "DD-PBE0": -2.4, "HISS": -6.7, "HSE06, relaxed": -2.2}, "range_in_decades": 7.7, "H's_rate_over_D's": 6.1}, "250 °C": {"prefactor_THz": 12000.0, "log10_of_the_rate_per_second": {"r²SCAN": 4.7, "HSE06": 2.5, "DD-PBE0": 2.3, "HISS": -0.7, "HSE06, relaxed": 2.5}, "range_in_decades": 5.5, "H's_rate_over_D's": 3.2}, "400 °C": {"prefactor_THz": 5200.0, "log10_of_the_rate_per_second": {"r²SCAN": 6.9, "HSE06": 5.2, "DD-PBE0": 5.0, "HISS": 2.7, "HSE06, relaxed": 5.2}, "range_in_decades": 4.3, "H's_rate_over_D's": 2.5}}, "notes": ["Its prefactor is unusually large, as the modes are much softer at the saddle. The harmonic rate may be too high, or another of its saddles may limit it."]}, {"hop": "the proton moves to another O", "saddles_on_the_way": 1, "H_moves_Å": [1.59], "film's_change": {"furthest_move": "Ga by 1.40 Å", "move_over_0.5_Å": "1 Ga, 2 O and 1 In", "bonds_broken": "2 In–O and 1 Ga–O", "bonds_made": "2 In–O and 2 Ga–O"}, "saddle": {"its_unstable_mode_moves_most": "Ga", "hydrogen": [{"nearest_O_Å": 1.019, "next_O_Å": 1.62, "between_those_O_Å": 2.51, "nearest_O's_metals": "Ga at 1.82 Å (3 O), In at 2.25 Å (5 O), In at 2.37 Å (6 O)", "Bader_charge_e": 0.63}], "atoms_within_3.5_Å_of_the_moving_H_xyz": "H 0.00 0.00 0.00; O -0.37 0.37 -0.87; O 0.18 -1.37 0.85; Ga -0.31 -1.30 -1.61; O -0.29 1.82 1.17; In -2.10 1.28 0.24; In 0.89 2.33 -0.48; O 2.40 0.80 -0.44; Ga -1.38 -1.74 1.79; O -2.65 -0.63 0.91; O 1.37 -1.84 -2.02; In 1.91 -2.39 1.12; O -1.66 -2.39 -1.83", "imaginary_wavenumber_cm⁻¹": 150}, "end": {"hydrogen_is": "a hydroxyl", "hydrogen": [{"nearest_O_Å": 0.985, "next_O_Å": 1.93, "between_those_O_Å": 2.54, "nearest_O's_metals": "Ga at 1.88 Å (4 O), In at 2.24 Å (5 O), In at 2.53 Å (6 O)", "Bader_charge_e": 0.6}]}, "end_over_the_start_eV": {"r²SCAN": 1.03, "HSE06": 1.08, "DD-PBE0": 1.09, "HISS": 1.17, "HSE06, relaxed": 1.09}, "barrier_eV": {"r²SCAN": 1.42, "HSE06": 1.5, "DD-PBE0": 1.51, "HISS": 1.63, "HSE06, relaxed": 1.5}, "barrier's_range_across_methods": {"eV": 0.22, "percent_of_their_mean": 14}, "zero-point_change_eV": -0.03, "rates": {"100 °C": {"prefactor_THz": 21.0, "log10_of_the_rate_per_second": {"r²SCAN": -5.8, "HSE06": -6.9, "DD-PBE0": -7.0, "HISS": -8.7, "HSE06, relaxed": -7.0}, "range_in_decades": 2.9, "H's_rate_over_D's": 1.1}, "250 °C": {"prefactor_THz": 19.0, "log10_of_the_rate_per_second": {"r²SCAN": -0.4, "HSE06": -1.2, "DD-PBE0": -1.2, "HISS": -2.4, "HSE06, relaxed": -1.2}, "range_in_decades": 2.1, "H's_rate_over_D's": 1.1}, "400 °C": {"prefactor_THz": 18.0, "log10_of_the_rate_per_second": {"r²SCAN": 2.7, "HSE06": 2.0, "DD-PBE0": 2.0, "HISS": 1.0, "HSE06, relaxed": 2.0}, "range_in_decades": 1.6, "H's_rate_over_D's": 1.1}}}]}, {"charge": "−1", "start": {"hydrogen_is": "H on metal", "hydrogen": [{"nearest_O_Å": 2.521, "its_metals": "Ga at 1.72 Å (4 O), In at 1.90 Å (4 O)", "Bader_charge_e": -0.46}]}, "search": "22 relaxations at neighbouring places, 12 NEBs and 15 saddles", "ionising": "It can give electrons to the conduction band, as it becomes a hydroxyl. In r²SCAN the lowest such way found has its top 1.25 eV over the start. That is only an upper bound, and has no rate, since the band lies well over its true edge at this k-point.", "hops": [{"hop": "H moves among the metals", "saddles_on_the_way": 1, "H_moves_Å": [2.77], "film's_change": {"furthest_move": "O by 1.58 Å", "move_over_0.5_Å": "3 O and 1 Ga", "bonds_broken": "2 In–O", "bonds_made": "2 In–O and 1 Ga–O"}, "saddle": {"its_unstable_mode_moves_most": "H", "hydrogen": [{"nearest_O_Å": 2.277, "its_metals": "In at 1.75 Å (4 O)", "Bader_charge_e": -0.36}], "atoms_within_3.5_Å_of_the_moving_H_xyz": "H 0.00 0.00 0.00; In 0.54 -0.08 -1.66; O 0.12 0.89 2.09; O 1.20 -1.84 0.92; O -1.20 1.15 -1.77; Ga -2.37 0.43 -0.44; Ga 0.59 -0.87 2.40; Ga 1.66 1.74 1.53; O 2.78 0.48 0.81; O 0.41 -2.22 -1.90; Ga 0.38 -2.97 -0.21; O -2.57 -1.18 -1.39; O -2.89 -1.02 1.07; O -2.67 1.50 1.20; O 2.50 0.28 -2.37", "imaginary_wavenumber_cm⁻¹": 165}, "end": {"hydrogen_is": "H on metal", "hydrogen": [{"nearest_O_Å": 2.402, "its_metals": "Ga at 1.70 Å (5 O), In at 2.06 Å (5 O)", "Bader_charge_e": -0.49}]}, "end_over_the_start_eV": {"r²SCAN": 0.24, "HSE06": 0.13, "DD-PBE0": 0.13, "HISS": 0.05, "HSE06, relaxed": 0.15}, "barrier_eV": {"r²SCAN": 0.86, "HSE06": 0.79, "DD-PBE0": 0.78, "HISS": 0.75, "HSE06, relaxed": 0.79}, "barrier's_range_across_methods": {"eV": 0.11, "percent_of_their_mean": 14}, "repeats": [{"method": "Exact exchange with RPA correlation in our DFT code, on r²SCAN's orbitals, with a screening cutoff of 200 eV and at the same k-point and structures. The program warns of so coarse a mesh, but in one InGaZnO₄ cell a 2×2×2 one moved a level and two barriers by under 0.01 eV (about 1% of a barrier).", "barrier_eV": 0.77}], "zero-point_change_eV": -0.02, "rates": {"100 °C": {"prefactor_THz": 5.7, "log10_of_the_rate_per_second": {"r²SCAN": 1.2, "HSE06": 2.1, "DD-PBE0": 2.2, "HISS": 2.7, "HSE06, relaxed": 2.1}, "range_in_decades": 1.5, "H's_rate_over_D's": 1.4}, "250 °C": {"prefactor_THz": 5.6, "log10_of_the_rate_per_second": {"r²SCAN": 4.5, "HSE06": 5.2, "DD-PBE0": 5.2, "HISS": 5.6, "HSE06, relaxed": 5.1}, "range_in_decades": 1.1, "H's_rate_over_D's": 1.3}, "400 °C": {"prefactor_THz": 5.5, "log10_of_the_rate_per_second": {"r²SCAN": 6.3, "HSE06": 6.8, "DD-PBE0": 6.9, "HISS": 7.2, "HSE06, relaxed": 6.8}, "range_in_decades": 0.8, "H's_rate_over_D's": 1.2}}}, {"hop": "from H on metal to a hydroxyl", "saddles_on_the_way": 1, "H_moves_Å": [2.04], "film's_change": {"furthest_move": "O by 0.96 Å", "move_over_0.5_Å": "3 O and 1 In", "bonds_broken": "1 In–O"}, "saddle": {"its_unstable_mode_moves_most": "H", "hydrogen": [{"nearest_O_Å": 1.658, "its_metals": "In at 1.70 Å (3 O)", "Bader_charge_e": -0.11}], "atoms_within_3.5_Å_of_the_moving_H_xyz": "H 0.00 0.00 0.00; O 1.19 0.02 -1.16; In -1.34 -1.00 0.28; In 2.42 0.23 0.61; O 1.04 -0.05 2.33; O -0.65 2.37 -1.24; O -1.53 -0.25 -2.53; O -2.95 0.30 0.06; In 0.21 1.15 -2.75; In 1.09 -1.95 -2.00; Ga -0.20 1.16 2.95; O -0.97 -2.18 2.18; In 0.59 3.26 0.13; O 2.27 2.25 0.90; O 1.53 -2.96 -0.19; O -1.83 -2.96 -0.26", "imaginary_wavenumber_cm⁻¹": 630}, "end": {"hydrogen_is": "a hydroxyl", "hydrogen": [{"nearest_O_Å": 0.968, "next_O_Å": 2.26, "between_those_O_Å": 2.69, "nearest_O's_metals": "In at 2.23 Å (6 O), In at 2.28 Å (6 O), In at 2.64 Å (5 O)", "Bader_charge_e": 0.52}], "trapped_electrons": {"of_the_highest_filled_level": "In with 3 O has 23% (and gains 0.76 e), In with 5 O has 11% (and gains 0.30 e)", "closest_of_those_metals": "In–In at 2.87 Å, against 3.41 in the perfect film"}}, "end_over_the_start_eV": {"r²SCAN": 0.44, "HSE06": 0.31, "DD-PBE0": 0.32, "HISS": 0.45, "HSE06, relaxed": 0.33}, "barrier_eV": {"r²SCAN": 1.68, "HSE06": 1.65, "DD-PBE0": 1.66, "HISS": 1.75, "HSE06, relaxed": 1.65}, "barrier's_range_across_methods": {"eV": 0.1, "percent_of_their_mean": 6}, "zero-point_change_eV": -0.05, "rates": {"100 °C": {"prefactor_THz": 63.0, "log10_of_the_rate_per_second": {"r²SCAN": -8.9, "HSE06": -8.5, "DD-PBE0": -8.6, "HISS": -9.8, "HSE06, relaxed": -8.4}, "range_in_decades": 1.4, "H's_rate_over_D's": 1.9}, "250 °C": {"prefactor_THz": 48.0, "log10_of_the_rate_per_second": {"r²SCAN": -2.5, "HSE06": -2.2, "DD-PBE0": -2.3, "HISS": -3.2, "HSE06, relaxed": -2.2}, "range_in_decades": 1.0, "H's_rate_over_D's": 1.6}, "400 °C": {"prefactor_THz": 43.0, "log10_of_the_rate_per_second": {"r²SCAN": 1.1, "HSE06": 1.3, "DD-PBE0": 1.2, "HISS": 0.5, "HSE06, relaxed": 1.3}, "range_in_decades": 0.8, "H's_rate_over_D's": 1.5}}, "notes": ["At the end, in r²SCAN, the highest filled level lies over the conduction edge or within 0.3 eV of it, so in a larger cell the band may take its electrons."]}]}], "note_on_the_runs": "A run of rough relaxations has up to four, with the time of all and the steps of the longest.", "run_times": ["rough r²SCAN relaxations of a search, in our DFT code, 6 runs (181 atoms): 260 to 674 s each on 8 vCPUs (AMD EPYC).", "rough r²SCAN relaxations of a search, in our DFT code, 4 runs (181 atoms): 572 to 1,560 s each on 4 vCPUs (AMD EPYC, Intel Xeon).", "rough r²SCAN bands, with their saddles and descents, in our DFT code, 46 runs (181 atoms): 223 to 5,589 s each on 8 vCPUs (AMD EPYC, Intel Xeon).", "r²SCAN saddle search and single point, in our DFT code, 6 runs (181 atoms): 282 to 580 s each on 8 vCPUs (AMD EPYC, Intel Xeon).", "single points in HSE06, DD-PBE0, HISS, with the search for lower states, in our DFT code, 7 runs (181 atoms): 42 to 70 s each on one H100.", "HSE06 saddle search and single point, in our DFT code, 3 runs (181 atoms): 32 to 48 s each on one H100.", "r²SCAN relaxation and single point, in our DFT code, 5 runs (181 atoms): 222 to 380 s each on 8 vCPUs (AMD EPYC, Intel Xeon).", "HSE06 relaxation and single point, in our DFT code, 3 runs (181 atoms): 29 to 33 s each on one H100.", "the whole cell's rough r²SCAN force constants, by finite differences, in our DFT code, 6 runs (181 atoms): 218 to 286 s each on one H100.", "single point with r²SCAN, then the RPA, in our DFT code, 4 runs (181 atoms): 329 to 337 s each on one H100.", "single points in HSE06, DD-PBE0, HISS, with the search for lower states, in our DFT code, 3 runs (181 atoms): 839 to 1,266 s each on 16 vCPUs (AMD EPYC, Intel Xeon).", "HSE06 saddle search and single point, in our DFT code, 2 runs (181 atoms): 638 to 1,144 s each on 16 vCPUs (AMD EPYC).", "HSE06 relaxation and single point, in our DFT code, 2 runs (181 atoms): 544 to 792 s each on 16 vCPUs (AMD EPYC, Intel Xeon).", "the whole cell's rough r²SCAN force constants, by finite differences, in our DFT code, 3 runs (181 atoms): 14,362 to 16,482 s each on 4 vCPUs (AMD EPYC).", "single points in r²SCAN, HSE06, DD-PBE0, HISS, with the search for lower states, in our DFT code, 3 runs (181 atoms): 43 to 83 s each on one H100."]}